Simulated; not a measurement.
{"formula": "CuFeI2Br2", "space_group": "P1", "property": "refractive index and optical absorption", "method": {"name": "r²SCAN+U+rVV10 by independent particles, moved to HSE06's gap, without excitons, local fields, phonons or spin–orbit coupling", "program": "dft", "known_error": "We have no test on magnets, and in our tests on 54 other crystals with direct gaps over 1.2 eV, it missed the refractive index measured below the gap by 3% on average."}, "notes": ["Spin–orbit coupling, which is left out, narrows the band gap by an estimated 0.07 eV, and may move the onsets by as much.", "The onsets share the error of HSE06's gap. In our tests on 44 magnetic insulators of 3d metals, HSE06 missed the measured gap, mostly an edge of absorption, by 0.7 eV on average, and was usually too wide.", "The remaining notes are on the crystal's structure and ground state.", "r²SCAN binds monovalent Cu in halides too weakly against divalent Cu and the metal, by 0.3 to 0.5 eV for each Cu atom in our tests against measurement. So it makes the real CuCl, CuBr and CuI unstable, and halides with less Cu too stable.", "In our tests on five chlorides and bromides, the gap in r²SCAN with a U was up to 1.5 eV too narrow.", "r²SCAN+U+rVV10 can choose the wrong magnetic order, or give one to a crystal that really has none."], "caution": "Some of these results are doubtful; see the notes after them.", "values": {"refractive_index_at_long_wavelengths": 2.35, "electronic_permittivity": 5.53, "refractive_index_at_589_nm": 3.43, "refractive_index_at_589_nm_by_polarisation": {"at 31° from b": 3.07, "at 26° from a": 3.16, "at 51° from c": 4.0}, "birefringence_at_long_wavelengths": 0.182, "birefringence_at_589_nm": 0.927, "abbe_number": null, "onset_of_direct_absorption_at_1_per_μm_eV": 1.96, "onset_above_band_gap_eV": 0.1, "onset_of_direct_absorption_at_10_per_μm_eV": 2.07, "direct_absorption_at_589_nm_per_μm": 14, "efficiency_of_an_ideal_solar_cell_0.5_μm_thick_by_direct_absorption_percent": 22.3}, "structure": {"cell": {"a": 5.838, "b": 5.832, "c": 6.836, "alpha": 114.19, "beta": 114.25, "gamma": 90.28}, "sites": [["Cu", "1a", 0, 0, 0], ["Fe", "1a", 0.2287, 0.7586, 0.5], ["I", "1a", 0.3775, 0.3873, 0.248], ["I", "1a", 0.6162, 0.1379, 0.7495], ["Br", "1a", 0.1214, 0.6379, 0.7499], ["Br", "1a", 0.8781, 0.8746, 0.2491]], "relaxed_in": "r²SCAN+U+rVV10 (U = 2.5 eV on Fe)", "starting_structure": "a calculated one from the Open Quantum Materials Database"}, "ground_state": {"method": "r²SCAN+U+rVV10", "program": "dft", "energy_above_hull_meV_per_atom": 108, "magnetic_order": "antiferromagnetic"}, "notes_on_the_results": {"notes": ["Every transition is moved up by 0.98 eV, which makes the least direct gap 1.94 eV, as in HSE06. The band gap in HSE06 is 1.85 eV, and without phonons nothing is absorbed between the two.", "The transition across r²SCAN+U+rVV10's least direct gap is weak: its Kane energy 2|p|²/m is 0.03 eV, as a mean over polarisations. No transition at that point up to 3.0 eV higher has a mean Kane energy of 1 eV.", "The polarisations' onsets lie close together: their spread, from where one reaches 1 per μm to where all do, is 0.04 eV.", "Up to 9 eV, the mean ε₂, smoothed by 0.1 eV, has peaks of 9.2 at 2.4 eV, 1.6 at 3.8 eV and 1.6 at 5.0 eV.", "Light of 589 nm lies above the direct gap, so the index there is the real part of a complex one, which we haven't tested and which can change fast with the wavelength. The mean index doesn't rise from 656 nm to 486, where it is 2.99 and 2.15, so it has no Abbe number.", "Sunlight (AM1.5G) offers 18.1 mA/cm² above the band gap of 1.85 eV, of which a film 500 nm thick on a mirror, with no reflection at its front, absorbs 15.6 by direct transitions. With only the radiative loss of a perfect absorber with that gap, a film's efficiency would be 22.3%. That is as uncertain as the absorption near the edge.", "The shift exceeds the gap that it corrects, so the strength of the absorption near the edge is uncertain. Where that absorption is strong, the index is uncertain too, even at long wavelengths. In a magnet one shift for all transitions is crude, and those within an ion's own shell, which colour many such crystals, are missing. If p, d or f levels of I form a band edge, spin–orbit coupling mixes them, which can brighten a weak or forbidden transition, though not one that parity forbids."]}, "run_times": {"this_property": ["HSE06 single point with band energies (12 atoms, 18 k-points, bands at 9 k-points, spin-polarised): 91 s on 16 vCPUs (Intel Xeon).", "r²SCAN+U+rVV10 single point with independent-particle optics (12 atoms, 120 k-points, 60-point k-mesh for the optics, 159 bands, k·p interpolation between the k-points, spin-polarised): 2.9 min on 16 vCPUs (Intel Xeon).", "r²SCAN+U+rVV10 single point with independent-particle optics (12 atoms, 120 k-points, 1 k-point for the optics, 30 empty bands, spin-polarised): 2.2 min on 16 vCPUs (Intel Xeon).", "Together these used 1.8 vCPU-hours."]}}